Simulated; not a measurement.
{"formula": "Y2FeSbO7", "space_group": "Imma", "property": "infrared spectrum", "method": {"name": "r²SCAN+U (U = 2.5 eV on Fe), from the harmonic vibrations at Γ and the Born charges, with those charges from Berry phases, and with the electronic permittivity in HSE06", "program": "dft", "known_error": "In our tests of r²SCAN on 200 measured infrared and Raman lines of 41 crystals, half of the frequencies were within 1.6% and nine in ten within 7%, soft ones worst, but no intensity was compared with a measurement; none of those tests was on a magnet."}, "notes": ["In our tests HSE06's electronic permittivity was 5% below the measured one in MnO, and 7 to 25% below PBEsol+U's in four oxides.", "By symmetry, the optical modes are 6Ag + 3B1g + 6B2g + 6B3g, seen in Raman spectra alone; 13B1u + 11B2u + 11B3u, seen in infrared spectra alone; and 7Au, seen in neither.", "Only a few kinds of bond are examined in naming a mode's motion, so it may also stretch others.", "The lines are at their harmonic, transverse frequencies. Stability away from Γ wasn't calculated. Intensities are areas, averaged over directions and for a mole of the formula as it's written. A relative one has the largest as 100, and is null where symmetry forbids the line. Brackets give the direction of the field that is absorbed. Only the main shares of the kinetic energy are given.", "The values leave out spin–orbit coupling.", "The remaining notes are on the crystal's structure and ground state.", "In our tests on oxides, the gap in r²SCAN with a U missed measured ones by 0.5 eV on average, and was about as often too wide as too narrow.", "r²SCAN+U can choose the wrong magnetic order, or give one to a crystal that really has none."], "structure": {"cell": {"a": 7.187, "b": 7.31, "c": 10.213}, "sites": [["Y", "4a", 0, 0, 0], ["Y", "4c", 0.25, 0.25, 0.25], ["Fe", "4d", 0.25, 0.25, 0.75], ["Sb", "4b", 0, 0, 0.5], ["O", "4e", 0, 0.25, 0.1268], ["O", "4e", 0, 0.25, 0.4219], ["O", "4e", 0, 0.25, 0.8377], ["O", "16j", 0.2037, 0.0354, 0.6256]], "relaxed_in": "r²SCAN+U (U = 2.5 eV on Fe)", "starting_structure": "a calculated one from the Materials Project"}, "values": {"infrared_active_lines": 35, "strongest_line_cm-1": 394, "its_intensity_km_per_mol": 1580, "total_intensity_km_per_mol": 9782, "highest_polar_longitudinal_frequency_cm-1": 778, "lines": [{"frequency_cm-1": 46, "symmetry": "B2u (∥ b)", "relative_intensity": 1, "raman_active": false, "kinetic_energy": "Y 97%"}, {"frequency_cm-1": 82, "symmetry": "Au", "relative_intensity": null, "raman_active": false, "kinetic_energy": "Y 98%"}, {"frequency_cm-1": 95, "symmetry": "B3u (∥ a)", "relative_intensity": 0, "raman_active": false, "kinetic_energy": "Y 98%"}, {"frequency_cm-1": 100, "symmetry": "B1u (∥ c)", "relative_intensity": 10, "raman_active": false, "kinetic_energy": "Y 72%"}, {"frequency_cm-1": 114, "symmetry": "B2u (∥ b)", "relative_intensity": 11, "raman_active": false, "kinetic_energy": "Y 51%, Sb 37%"}, {"frequency_cm-1": 126, "symmetry": "Au", "relative_intensity": null, "raman_active": false, "kinetic_energy": "Y 69%, Sb 20%"}, {"frequency_cm-1": 136, "symmetry": "B1u (∥ c)", "relative_intensity": 3, "raman_active": false, "kinetic_energy": "Y 60%, Fe 18%"}, {"frequency_cm-1": 137, "symmetry": "B3u (∥ a)", "relative_intensity": 5, "raman_active": false, "kinetic_energy": "Y 47%, Fe 37%"}, {"frequency_cm-1": 163, "symmetry": "B1u (∥ c)", "relative_intensity": 8, "raman_active": false, "kinetic_energy": "Y 56%, O 27%, Sb 16%"}, {"frequency_cm-1": 174, "symmetry": "B2u (∥ b)", "relative_intensity": 1, "raman_active": false, "kinetic_energy": "Sb 61%, Fe 22%, O 15%"}, {"frequency_cm-1": 174, "symmetry": "B3u (∥ a)", "relative_intensity": 13, "raman_active": false, "kinetic_energy": "Fe 66%"}, {"frequency_cm-1": 176, "symmetry": "Au", "relative_intensity": null, "raman_active": false, "kinetic_energy": "Sb 49%, Fe 26%, O 15%"}, {"frequency_cm-1": 181, "symmetry": "B3u (∥ a)", "relative_intensity": 3, "raman_active": false, "kinetic_energy": "Y 78%"}, {"frequency_cm-1": 182, "symmetry": "B2u (∥ b)", "relative_intensity": 9, "raman_active": false, "kinetic_energy": "Y 83%"}, {"frequency_cm-1": 201, "symmetry": "B1u (∥ c)", "relative_intensity": 3, "raman_active": false, "kinetic_energy": "O 41%, Y 35%"}, {"frequency_cm-1": 215, "symmetry": "Au", "relative_intensity": null, "raman_active": false, "kinetic_energy": "O 44%, Fe 38%, Y 17%"}, {"frequency_cm-1": 219, "symmetry": "B2g", "relative_intensity": null, "raman_active": true, "kinetic_energy": "O 100%"}, {"frequency_cm-1": 226, "symmetry": "B3u (∥ a)", "relative_intensity": 36, "raman_active": false, "kinetic_energy": "Fe 56%, O 39%"}, {"frequency_cm-1": 231, "symmetry": "B2u (∥ b)", "relative_intensity": 25, "raman_active": false, "kinetic_energy": "O 42%, Sb 36%, Fe 16%"}, {"frequency_cm-1": 239, "symmetry": "B1g", "relative_intensity": null, "raman_active": true, "kinetic_energy": "O 100%"}, {"frequency_cm-1": 239, "symmetry": "B1u (∥ c)", "relative_intensity": 38, "raman_active": false, "kinetic_energy": "O 42%, Fe 39%"}, {"frequency_cm-1": 270, "symmetry": "B1u (∥ c)", "relative_intensity": 0, "raman_active": false, "kinetic_energy": "Sb 37%, O 34%, Fe 17%"}, {"frequency_cm-1": 271, "symmetry": "B3g", "relative_intensity": null, "raman_active": true, "kinetic_energy": "O 100%"}, {"frequency_cm-1": 273, "symmetry": "B2g", "relative_intensity": null, "raman_active": true, "kinetic_energy": "O 100%"}, {"frequency_cm-1": 285, "symmetry": "B3u (∥ a)", "relative_intensity": 3, "raman_active": false, "kinetic_energy": "O 83%"}, {"frequency_cm-1": 299, "symmetry": "B2u (∥ b)", "relative_intensity": 11, "raman_active": false, "kinetic_energy": "O 85%"}, {"frequency_cm-1": 304, "symmetry": "Ag", "relative_intensity": null, "raman_active": true, "kinetic_energy": "O 100%"}, {"frequency_cm-1": 312, "symmetry": "Au", "relative_intensity": null, "raman_active": false, "kinetic_energy": "O 92%"}, {"frequency_cm-1": 315, "symmetry": "B1u (∥ c)", "relative_intensity": 14, "raman_active": false, "kinetic_energy": "O 63%, Fe 20%"}, {"frequency_cm-1": 317, "symmetry": "B3u (∥ a)", "relative_intensity": 8, "raman_active": false, "kinetic_energy": "O 95%"}, {"frequency_cm-1": 325, "symmetry": "Ag", "relative_intensity": null, "raman_active": true, "kinetic_energy": "O 100%"}, {"frequency_cm-1": 328, "symmetry": "B3g", "relative_intensity": null, "raman_active": true, "kinetic_energy": "O 100%"}, {"frequency_cm-1": 340, "symmetry": "B1u (∥ c)", "relative_intensity": 2, "raman_active": false, "kinetic_energy": "Y 79%"}, {"frequency_cm-1": 344, "symmetry": "B2u (∥ b)", "relative_intensity": 58, "raman_active": false, "kinetic_energy": "O 92%"}, {"frequency_cm-1": 347, "symmetry": "B1g", "relative_intensity": null, "raman_active": true, "kinetic_energy": "O 100%"}, {"frequency_cm-1": 355, "symmetry": "B2u (∥ b)", "relative_intensity": 55, "raman_active": false, "kinetic_energy": "O 47%, Fe 27%"}, {"frequency_cm-1": 356, "symmetry": "B1u (∥ c)", "relative_intensity": 58, "raman_active": false, "kinetic_energy": "Fe 50%, O 31%, Y 17%"}, {"frequency_cm-1": 394, "symmetry": "B3u (∥ a)", "relative_intensity": 100, "raman_active": false, "kinetic_energy": "O 57%, Sb 24%"}, {"frequency_cm-1": 415, "symmetry": "B2u (∥ b)", "relative_intensity": 0, "raman_active": false, "kinetic_energy": "O 88%"}, {"frequency_cm-1": 416, "symmetry": "B3g", "relative_intensity": null, "raman_active": true, "kinetic_energy": "O 100%"}, {"frequency_cm-1": 422, "symmetry": "B1u (∥ c)", "relative_intensity": 11, "raman_active": false, "kinetic_energy": "O 76%"}, {"frequency_cm-1": 422, "symmetry": "Au", "relative_intensity": null, "raman_active": false, "kinetic_energy": "O 50%, Sb 25%, Fe 20%"}, {"frequency_cm-1": 431, "symmetry": "B2g", "relative_intensity": null, "raman_active": true, "kinetic_energy": "O 100%"}, {"frequency_cm-1": 432, "symmetry": "Ag", "relative_intensity": null, "raman_active": true, "kinetic_energy": "O 100%"}, {"frequency_cm-1": 452, "symmetry": "B1u (∥ c)", "relative_intensity": 11, "raman_active": false, "kinetic_energy": "O 79%"}, {"frequency_cm-1": 456, "symmetry": "B3u (∥ a)", "relative_intensity": 3, "raman_active": false, "kinetic_energy": "O 87%"}, {"frequency_cm-1": 473, "symmetry": "B1u (∥ c)", "relative_intensity": 2, "raman_active": false, "kinetic_energy": "O 72%, Sb 22%"}, {"frequency_cm-1": 489, "symmetry": "B2g", "relative_intensity": null, "raman_active": true, "kinetic_energy": "O 100%", "motion": "stretches Fe–O"}, {"frequency_cm-1": 499, "symmetry": "Ag", "relative_intensity": null, "raman_active": true, "kinetic_energy": "O 100%"}, {"frequency_cm-1": 510, "symmetry": "B3u (∥ a)", "relative_intensity": 25, "raman_active": false, "kinetic_energy": "O 94%", "motion": "stretches Fe–O"}, {"frequency_cm-1": 526, "symmetry": "B3g", "relative_intensity": null, "raman_active": true, "kinetic_energy": "O 100%"}, {"frequency_cm-1": 549, "symmetry": "Ag", "relative_intensity": null, "raman_active": true, "kinetic_energy": "O 100%"}, {"frequency_cm-1": 570, "symmetry": "B2g", "relative_intensity": null, "raman_active": true, "kinetic_energy": "O 100%"}, {"frequency_cm-1": 576, "symmetry": "B1g", "relative_intensity": null, "raman_active": true, "kinetic_energy": "O 100%", "motion": "stretches Sb–O"}, {"frequency_cm-1": 615, "symmetry": "B3g", "relative_intensity": null, "raman_active": true, "kinetic_energy": "O 100%", "motion": "stretches Sb–O"}, {"frequency_cm-1": 626, "symmetry": "B1u (∥ c)", "relative_intensity": 39, "raman_active": false, "kinetic_energy": "O 92%", "motion": "stretches Sb–O"}, {"frequency_cm-1": 650, "symmetry": "B2u (∥ b)", "relative_intensity": 22, "raman_active": false, "kinetic_energy": "O 92%", "motion": "stretches Sb–O"}, {"frequency_cm-1": 672, "symmetry": "B3u (∥ a)", "relative_intensity": 18, "raman_active": false, "kinetic_energy": "O 94%", "motion": "stretches Sb–O and Fe–O"}, {"frequency_cm-1": 706, "symmetry": "Au", "relative_intensity": null, "raman_active": false, "kinetic_energy": "O 94%", "motion": "stretches Sb–O"}, {"frequency_cm-1": 713, "symmetry": "B2g", "relative_intensity": null, "raman_active": true, "kinetic_energy": "O 100%", "motion": "stretches Fe–O and Sb–O"}, {"frequency_cm-1": 748, "symmetry": "Ag", "relative_intensity": null, "raman_active": true, "kinetic_energy": "O 100%", "motion": "stretches Sb–O and Fe–O"}, {"frequency_cm-1": 753, "symmetry": "B2u (∥ b)", "relative_intensity": 8, "raman_active": false, "kinetic_energy": "O 96%", "motion": "stretches Sb–O"}, {"frequency_cm-1": 788, "symmetry": "B3g", "relative_intensity": null, "raman_active": true, "kinetic_energy": "O 100%", "motion": "stretches Sb–O"}]}, "ground_state": {"method": "r²SCAN+U", "program": "dft", "energy_above_hull_meV_per_atom": 0, "magnetic_order": "antiferromagnetic"}, "notes_on_the_results": {"notes": ["The Born charges, as means over directions and each element's atoms, are 3.89 for Y, 3.88 for Fe, 4.90 for Sb and −2.37 for O. A line's dipole needn't follow from the mean Born charges, since their principal values run from −3.36 to −1.81 for O."]}, "run_times": {"this_property": ["r²SCAN+U finite-difference Γ-point phonons with their ground state (22 atoms, 72 k-points, spin-polarised): 14 min on 16 vCPUs (Intel Xeon).", "r²SCAN+U single point with Berry-phase polarisation, 24 runs (22 atoms, 4×4×4 k-mesh, spin-polarised): 17 to 39 s each on 16 vCPUs, summing to 11 min.", "HSE06 single point (22 atoms, 16 k-points, spin-polarised): 36 s on 16 vCPUs (Intel Xeon).", "HSE06 DFPT permittivity and Born charges with their ground state (22 atoms, 16 k-points, further k-points of its own for the field's response, spin-polarised): 6.5 min on 32 vCPUs (Intel Xeon).", "Together these used 10 vCPU-hours."]}}